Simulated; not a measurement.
{"formula": "La8CoRuIr2", "space_group": "P2/m", "property": "plasma frequency and Fermi velocity", "method": {"name": "r²SCAN", "program": "The DFT code and BoltzTraP2 26.3.1", "known_error": "In our tests on 28 metals, its plasma frequencies missed the measured ones by 13% in the median and were mostly too high, most of all in the magnets Fe and FeSn, at 1.7 and 2.6 times the measured."}, "notes": ["BoltzTraP2 interpolated the bands from 1098 irreducible k-points. The sums over the Fermi surface are at 300 K, without spin–orbit coupling. The plasma frequency is Drude's, unscreened. All electrons are taken to have one mean free path λ, which isn't calculated. Correlations that make electrons heavier are left out.", "The remaining notes are on the crystal's structure and ground state.", "r²SCAN puts the magnetic metals Cr, Fe and Co too low in energy beside many of their compounds, so one that has been made can seem unstable, most of all where that element is among its competing phases."], "structure": {"cell": {"a": 6.733, "b": 8.526, "c": 6.774, "beta": 90.73}, "sites": [["La", "2m", 0.2847, 0, 0.6792], ["La", "2n", 0.2845, 0.5, 0.6775], ["La", "4o", 0.2068, 0.2451, 0.1718], ["Co", "1a", 0, 0, 0], ["Ru", "1b", 0, 0.5, 0], ["Ir", "2l", 0.5, 0.2487, 0.5]], "relaxed_in": "r²SCAN", "starting_structure": "a calculated one from the Alexandria database"}, "values": {"plasma_frequency_eV": 2.45, "rms_fermi_velocity_1e5_m_per_s": 3.21, "resistivity_times_mean_free_path_1e-16_ohm_m2": 27.6, "lowest_plasma_frequency_eV": 2.26, "highest_plasma_frequency_eV": 2.74, "resistivity_times_mean_free_path_along_best_axis_1e-16_ohm_m2": 22.4, "resistivity_times_mean_free_path_along_worst_axis_1e-16_ohm_m2": 32.6}, "ground_state": {"method": "r²SCAN", "program": "dft", "energy_above_hull_meV_per_atom": 47, "magnetic_order": "none"}, "notes_on_the_results": {"notes": ["The plasma frequency is 2.74 eV along b, 2.33 at 12° from [10−1] and 2.26 at 12° from [101], with a root mean square of 2.45. On their own k-mesh, these sums have 0.72 states per eV and atom at the Fermi level.", "The resistivity times λ is 22.4 × 10⁻¹⁶ Ω m² along b, 30.1 at 21° from [10−1] and 32.6 at 21° from [101], with a harmonic mean of 27.6."]}, "run_times": {"this_property": ["r²SCAN single point with band energies, 7 runs (12 atoms, 108 k-points): from 20 s (bands at 65 k-points) to 84 s (bands at 1,098 k-points) on 16 vCPUs (AMD EPYC), summing to 5.2 min.", "BoltzTraP2, band interpolation and Boltzmann transport, 4 runs (12 atoms, 7 bands): from 2 s (65 irreducible k-points) to 6 s (1,098 irreducible k-points) on 4 vCPUs (Intel Xeon), summing to 13 s.", "Together these used 83 vCPU-minutes."]}}